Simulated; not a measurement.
{"formula": "LaAu4", "space_group": "I4/mmm", "property": "Mössbauer parameters", "of": {"nucleus": "197Au"}, "method": {"name": "r²SCAN", "program": "dft", "known_error": "Those of linear gold(I) were 11 to 38% too small, and those of square-planar gold(III) up to 1.9 mm/s off, most of all where the measured one is near zero."}, "notes": ["Spin–orbit coupling is left out, which can move the gradients at and beside Au. In our tests it moved some heavy elements' by next to nothing, and Bi's in Bi₂Se₃ by over half.", "Where the asymmetry is near 1, the signs and Vzz's axis say little.", "The line was fitted to shifts from −1.47 to +2.45 mm/s, so one outside that range may be further off."], "values": {"sites": {"Au": {"isomer_shift_mm_per_s": null, "quadrupole_splitting_mm_per_s": -1.79, "Vzz_1e21_V_per_m2": -14.8, "asymmetry": 0.94, "Vzz_axis": "at right angles to c (towards a neighbouring Au)"}}}, "structure": {"cell": {"a": 6.648, "c": 4.921}, "sites": [["La", "2a", 0, 0, 0], ["Au", "8j", 0.2014, 0.5, 0]], "relaxed_in": "r²SCAN", "starting_structure": "a calculated one from the Open Quantum Materials Database"}, "ground_state": {"method": "r²SCAN", "program": "dft", "energy_above_hull_meV_per_atom": 31, "magnetic_order": "none"}, "notes_on_the_results": {"notes": ["The parameters are for atoms at rest. Velocities are for the γ ray of 77.3 keV. The splitting has the sign of eQVzz, for the ground level's tabulated quadrupole moment Q of +547 mb (Stone, IAEA, INDC(NDS)-0833, 2021).", "At Au the isomer shift comes out as +3.43 mm/s.", "By Löwdin's projections in the DFT code, Au's d orbitals hold 9.71 electrons, and dxy + dx²−y² − (dxz + dyz)/2 − dz² is +0.03, with z along the axis of Vzz. These counts move charge from anions to cations, so they compare only between sites with like neighbours, and to about 0.03 electron. A positive imbalance makes Vzz more positive, but uneven p orbitals, which aren't counted, often outweigh it.", "The isomer shift is against a source in Pt, from the density at the nucleus by a straight line that is fitted to the measured shifts of 12 sites. It misses those by nearly a fifth of their range, so the shift isn't given as a value.", "The remaining notes are on the crystal's structure and ground state.", "The crystal's relaxation began in space group I4/m with 5 atoms in the primitive cell, and ended within 0.03 Å of the higher symmetry of space group I4/mmm."]}, "run_times": {"this_property": ["r²SCAN single point with electric field gradients (5 atoms, 4,000 k-points): 83 s on 4 vCPUs (Intel Xeon).", "r²SCAN single point with electric field gradients on a coarser k-mesh as a check (5 atoms, 2,048 k-points): 11 s on 4 vCPUs (AMD EPYC).", "r²SCAN single point (5 atoms, 864 k-points): 22 s on 4 vCPUs (AMD EPYC).", "Together these used 7.7 vCPU-minutes."]}}